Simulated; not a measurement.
{"formula": "CsGeTaSe5", "space_group": "P-1", "property": "electric field gradients and quadrupole couplings", "method": {"name": "r²SCAN+rVV10", "program": "dft", "known_error": "In our tests on 74 crystals, 83 quadrupole couplings of various elements lay typically 10% from the measured ones, and within 25% four times in five, though small ones can be far off."}, "notes": ["The gradients are for atoms at rest. Vzz is the tensor's principal value of largest size. A coupling is the size of eQVzz/h, for the isotope's tabulated quadrupole moment Q (Stone, IAEA, INDC(NDS)-0833, 2021). A site's number counts its element's sites in the structure's order.", "Spin–orbit coupling is left out, which can move the gradients at and beside Ta. In our tests it moved some heavy elements' by next to nothing, and Bi's in Bi₂Se₃ by over half."], "caution": "Some of these results are doubtful; see the notes after them.", "structure": {"cell": {"a": 7.329, "b": 7.367, "c": 9.493, "alpha": 70.82, "beta": 78.05, "gamma": 74.62}, "sites": [["Cs", "2i", 0.0861, 0.379, 0.3198], ["Ge", "2i", 0.4786, 0.7064, 0.3787], ["Ta", "2i", 0.2606, 0.9727, 0.9964], ["Se", "2i", 0.067, 0.7649, 0.9653], ["Se", "2i", 0.1864, 0.8797, 0.2925], ["Se", "2i", 0.2803, 0.115, 0.7035], ["Se", "2i", 0.4259, 0.6186, 0.6486], ["Se", "2i", 0.4272, 0.2557, 0.9931]], "relaxed_in": "r²SCAN+rVV10", "starting_structure": "a calculated one from the Open Quantum Materials Database"}, "values": {"sites": {"Cs": {"Vzz_1e21_V_per_m2": 5.08, "asymmetry": 0.53, "Vzz_axis": "at 62° to its shortest bond (to Se)", "isotope": "133Cs", "quadrupole_coupling_size_MHz": 0.422, "highest_NQR_line_MHz": 0.088}, "Ge": {"Vzz_1e21_V_per_m2": 4.36, "asymmetry": 0.67, "isotope": "73Ge", "quadrupole_coupling_size_MHz": 20.6, "highest_NQR_line_MHz": 3.31}, "Ta": {"Vzz_1e21_V_per_m2": 5.49, "asymmetry": 0.31, "isotope": "181Ta", "quadrupole_coupling_size_MHz": 421, "highest_NQR_line_MHz": 89.3}, "Se1": {"Vzz_1e21_V_per_m2": -7.74, "asymmetry": 0.96}, "Se2": {"Vzz_1e21_V_per_m2": 30.6, "asymmetry": 0.4}, "Se3": {"Vzz_1e21_V_per_m2": 31.0, "asymmetry": 0.32}, "Se4": {"Vzz_1e21_V_per_m2": -36.8, "asymmetry": 0.41}, "Se5": {"Vzz_1e21_V_per_m2": -6.99, "asymmetry": 0.72}}}, "ground_state": {"method": "r²SCAN+rVV10", "program": "dft", "energy_above_hull_meV_per_atom": 0, "magnetic_order": "none"}, "notes_on_the_results": {"notes": ["Where the asymmetry is near 1, Vzz's sign and axis say little.", "The remaining notes are on the crystal's structure and ground state.", "At its size, the gap in r²SCAN+rVV10 is typically 20 to 40% too narrow, by our tests, and can be under half the real one."]}, "run_times": {"this_property": ["r²SCAN+rVV10 single point with electric field gradients (16 atoms, 90 k-points): 33 s on 16 vCPUs (Intel Xeon)."]}}